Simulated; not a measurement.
{"material": "amorphous SiO₂/largely crystalline HfO₂ with an oxide layer of Ge, at 3.6×10¹⁴ cations/cm²", "family": "thinner and thicker dipole layers between amorphous silica and largely crystalline hafnia", "design": {"dopant": "Ge", "codopant": null, "share": 50, "cations": 4}, "added_cations_1e14_per_cm2": {"Ge": 3.63}, "method": "Learned potentials made this structure. NEP89 quenched the two films, and PET-MAD relaxed them, and then, with every mass set to 25 u, melted the middle of the stack at 5000 K, held it at 3200 K for 4.5 ps, cooled it to 1400 K in 9 ps and then to 100 K, and relaxed it. r²SCAN at 500 eV (PAW, Γ point, dipole correction) then relaxed it for up to 12 steps, towards 0.12 eV/Å. Atoms tagged 0 stayed where the potentials put them, and those tagged 2 moved as one body. The undoped stacks' and crystalline oxides' values were calculated beforehand in the DFT code, with the same PAW files. A threshold shift is the vacuum step of a blank, which is the same stack with a layer of HfO₂, less this stack's. The blank's layer has as many cations as this one. What HSE06 adds to the blank is taken from a blank with eight. No cell was tested for whether bonds still join the silica to the hafnia.", "check_against_measurements": "At this dose the method failed its check. With La, Al and Y, mean shifts from the blank were 0.165 V off, where predicting no shift gives 0.166, though the three came out in the measured order. From the stack with no layer, which wasn't the check's zero, they were 0.05 V off. The measured values were interpolated or scaled from other doses, and the other elements and quantities are unchecked at this one. No measured shift was compared for Ge.", "limits": "There is no silicon channel, gate metal or fixed charge, and the layer was put at the interface by hand. The potentials have no explicit long-range electrostatics. PET-MAD's energies favour large dipoles more than r²SCAN's do, so it probably exaggerates differences between layers. The slab's free faces can set its gap. The melt's height is fixed by an assumed volume for each oxide, which the added thickness mostly repeats.", "note": "This is one small glass. Its step scatters from glass to glass by 0.6 to 1.2 V, depending on the layer, so only the mean of many is a prediction. A state's shares are as the DFT code divides it among the atoms, and another division would give other shares.", "zero_of_the_shifts": "The blank only adds HfO₂ to HfO₂, which should shift nothing, yet its vacuum step lies 0.21 ± 0.05 V from that of the stack with no layer, for an unknown cause. So the zero of these shifts is unsure by about that much, and those from the blank were mostly more negative than the measured ones.", "threshold_shift_of_all_cells_V": {"mean": 0.013, "standard_error": 0.075, "cells": 125, "mean_from_the_stack_with_no_layer": 0.232}, "r2SCAN": {"vacuum_step_hafnia_less_silica_eV": -2.018, "slab_gap_eV": 4.21, "highest_filled_state_shares": {"Si": 0.03, "O": 0.95, "Hf": 0.02, "Ge": 0.0}, "lowest_empty_state_shares": {"Si": 0.0, "O": 0.39, "Hf": 0.6, "Ge": 0.0}, "threshold_shift_V": 0.856, "largest_force_left_eV_per_angstrom": 0.111, "dopants": {"Ge": {"effective_coordination_number": 4.35, "oxygen_bond_angstrom": 1.785, "share_of_its_oxygens_on_Si": 0.29, "share_of_its_oxygens_on_Hf": 0.76}}, "Si_O_Si_bridges": 43, "oxygens_on_one_Si": 11, "O_O_bonds": 0}, "structure_from_the_learned_potentials": {"cell_angstrom": [10.5, 10.5, 28.0], "elements": "Si Si O O Si O O Si O Si Si Si O O O O Si Si O O O O Si O O O O O Si O Si O O O O O Si O Si O Si O O O O O O O O O Si O Si Si Si Si O Si O O O O O Si Si O O O O O O Si O Hf O Hf O O O O O O O O O Hf O Hf Hf O O O O O O Hf Hf O Hf Hf O O O O O O Hf Hf O Hf Hf Hf O O Hf O Hf O O Hf O Hf O O Hf Hf O Hf O O O O O O Hf O O O O Hf O Hf O O Ge Ge O Ge O O O O Ge O O O", "tags": "011000010001101000101101010110100101011010111000000101110001111011010101222121111121211212211212111121122221112122212222222212112221112211221111111111111111", "positions_angstrom": [[4.136, 7.156, 6.398], [4.251, 7.687, 12.221], [7.583, 2.554, 10.97], [8.192, 3.64, 8.716], [0.783, 10.255, 6.05], [3.46, 0.611, 9.082], [5.888, 6.121, 8.616], [1.938, 9.713, 12.455], [10.328, 5.417, 7.994], [1.398, 2.364, 6.543], [1.23, 7.497, 5.969], [7.882, 1.24, 15.47], [8.721, 9.238, 11.612], [1.045, 3.868, 6.119], [2.497, 2.68, 10.079], [9.166, 0.664, 8.915], [3.33, 0.616, 7.474], [4.938, 7.411, 9.013], [8.602, 0.168, 14.416], [4.761, 0.127, 6.935], [5.688, 8.551, 12.262], [3.752, 5.474, 17.13], [5.347, 4.935, 7.594], [2.664, 0.488, 11.734], [4.253, 4.158, 8.503], [7.45, 8.127, 14.285], [7.31, 9.97, 7.151], [1.424, 6.34, 9.856], [9.924, 8.253, 11.19], [4.71, 5.647, 6.278], [8.667, 3.478, 10.264], [0.608, 2.029, 7.924], [0.932, 1.259, 5.414], [0.985, 0.518, 9.944], [3.703, 7.352, 7.956], [3.481, 4.831, 10.868], [5.804, 9.42, 7.219], [5.026, 2.572, 10.498], [9.997, 5.358, 12.282], [8.168, 1.87, 6.769], [10.45, 1.518, 9.282], [9.794, 10.191, 6.646], [7.307, 2.57, 14.75], [4.853, 6.658, 13.567], [2.785, 6.788, 12.26], [0.265, 6.257, 5.525], [1.03, 7.616, 7.598], [5.348, 8.243, 6.151], [2.071, 10.156, 7.068], [5.714, 8.797, 8.723], [7.937, 3.423, 7.142], [10.094, 2.724, 10.266], [8.584, 0.428, 7.393], [2.462, 1.076, 10.252], [3.859, 3.568, 9.962], [2.178, 5.746, 11.179], [6.418, 3.913, 6.966], [10.377, 4.962, 6.432], [2.784, 7.264, 5.541], [4.401, 7.422, 10.542], [9.829, 6.955, 12.139], [8.914, 4.769, 11.21], [9.745, 4.986, 13.846], [0.256, 6.779, 8.763], [6.151, 2.26, 11.631], [3.312, 8.974, 13.012], [2.973, 2.084, 6.845], [9.776, 7.748, 9.623], [0.846, 8.879, 5.198], [1.009, 4.896, 11.934], [8.918, 4.305, 6.188], [6.297, 3.708, 14.228], [3.528, 0.333, 22.738], [10.148, 7.331, 21.274], [6.014, 2.082, 20.974], [8.976, 5.541, 18.494], [6.012, 5.581, 20.981], [4.684, 7.124, 19.147], [5.806, 3.378, 12.748], [7.425, 6.978, 18.554], [4.04, 10.012, 16.898], [1.734, 5.362, 15.096], [0.763, 9.08, 20.982], [3.156, 7.853, 15.507], [0.76, 5.582, 20.987], [0.7, 9.159, 18.331], [9.934, 7.548, 19.131], [2.235, 2.082, 22.366], [7.192, 9.604, 12.796], [8.777, 3.83, 22.742], [8.737, 2.087, 20.778], [7.046, 5.137, 14.243], [10.002, 0.298, 19.125], [3.49, 2.088, 20.782], [5.008, 1.98, 17.358], [10.148, 3.831, 21.271], [3.096, 1.844, 18.586], [2.085, 3.578, 18.976], [2.871, 5.317, 18.867], [8.922, 1.911, 18.598], [6.013, 9.08, 20.979], [2.164, 0.025, 18.802], [9.28, 9.14, 17.134], [3.489, 9.079, 20.785], [3.526, 3.831, 22.74], [8.735, 5.58, 20.786], [2.234, 5.58, 22.371], [3.848, 8.955, 18.632], [6.068, 9.082, 18.04], [8.004, 8.909, 18.703], [2.234, 9.08, 22.369], [2.951, 9.772, 15.206], [8.777, 0.334, 22.732], [8.775, 7.331, 22.744], [7.483, 9.08, 22.367], [5.7, 6.507, 16.07], [10.151, 0.332, 21.265], [6.335, 3.83, 22.792], [3.485, 5.58, 20.784], [7.485, 2.082, 22.362], [3.525, 7.33, 22.739], [4.901, 0.332, 21.268], [6.338, 0.333, 22.792], [1.085, 3.83, 22.798], [5.807, 5.719, 17.995], [7.483, 5.58, 22.369], [10.377, 7.552, 14.852], [3.564, 6.03, 15.227], [1.088, 0.332, 22.792], [1.085, 7.333, 22.802], [6.335, 7.332, 22.794], [9.756, 3.738, 19.123], [4.675, 0.381, 19.195], [2.612, 2.331, 16.665], [4.897, 3.831, 21.267], [8.737, 9.077, 20.784], [4.689, 4.28, 19.114], [3.975, 0.961, 14.632], [0.763, 2.083, 20.979], [4.898, 7.329, 21.268], [9.886, 5.589, 16.749], [10.072, 9.381, 15.239], [7.362, 0.611, 18.664], [2.164, 7.758, 18.491], [0.057, 5.825, 15.163], [4.108, 2.228, 15.791], [1.212, 10.06, 13.895], [6.438, 6.76, 14.489], [6.639, 0.372, 16.028], [1.198, 9.722, 16.407], [0.891, 8.916, 11.523], [6.291, 0.8, 12.275], [5.824, 0.34, 17.624], [7.364, 4.484, 17.988], [8.936, 1.702, 16.619], [4.869, 3.745, 15.131]]}, "structure_after_r2SCAN": {"cell_angstrom": [10.5, 10.5, 28.0], "elements": "Si Si O O Si O O Si O Si Si Si O O O O Si Si O O O O Si O O O O O Si O Si O O O O O Si O Si O Si O O O O O O O O O Si O Si Si Si Si O Si O O O O O Si Si O O O O O O Si O Hf O Hf O O O O O O O O O Hf O Hf Hf O O O O O O Hf Hf O Hf Hf O O O O O O Hf Hf O Hf Hf Hf O O Hf O Hf O O Hf O Hf O O Hf Hf O Hf O O O O O O Hf O O O O Hf O Hf O O Ge Ge O Ge O O O O Ge O O O", "tags": "011000010001101000101101010110100101011010111000000101110001111011010101222121111121211212211212111121122221112122212222222212112221112211221111111111111111", "positions_angstrom": [[4.136, 7.156, 6.398], [4.228, 7.723, 12.183], [7.577, 2.527, 10.945], [8.192, 3.64, 8.716], [0.783, 10.255, 6.05], [3.46, 0.611, 9.082], [5.888, 6.121, 8.616], [1.889, 9.727, 12.368], [10.328, 5.417, 7.994], [1.398, 2.364, 6.543], [1.23, 7.497, 5.969], [7.791, 1.317, 15.352], [8.715, 9.261, 11.582], [1.045, 3.868, 6.119], [2.474, 2.694, 10.048], [9.166, 0.664, 8.915], [3.33, 0.616, 7.474], [4.938, 7.411, 9.013], [8.517, 0.249, 14.303], [4.761, 0.127, 6.935], [5.655, 8.62, 12.228], [3.699, 5.572, 17.007], [5.347, 4.935, 7.594], [2.628, 0.528, 11.717], [4.253, 4.158, 8.503], [7.441, 8.219, 14.24], [7.31, 9.97, 7.151], [1.42, 6.362, 9.86], [9.898, 8.253, 11.142], [4.71, 5.647, 6.278], [8.662, 3.463, 10.254], [0.608, 2.029, 7.924], [0.932, 1.259, 5.414], [0.984, 0.512, 9.916], [3.703, 7.352, 7.956], [3.46, 4.828, 10.864], [5.804, 9.42, 7.219], [5.0, 2.564, 10.46], [9.968, 5.364, 12.24], [8.168, 1.87, 6.769], [10.447, 1.519, 9.276], [9.794, 10.191, 6.646], [7.222, 2.661, 14.662], [4.858, 6.718, 13.499], [2.778, 6.77, 12.275], [0.265, 6.257, 5.525], [1.03, 7.616, 7.598], [5.348, 8.243, 6.151], [2.071, 10.156, 7.068], [5.714, 8.797, 8.723], [7.937, 3.423, 7.142], [10.089, 2.714, 10.273], [8.584, 0.428, 7.393], [2.45, 1.092, 10.228], [3.838, 3.574, 9.948], [2.162, 5.747, 11.178], [6.418, 3.913, 6.966], [10.377, 4.962, 6.432], [2.784, 7.264, 5.541], [4.385, 7.423, 10.531], [9.808, 6.961, 12.093], [8.886, 4.768, 11.181], [9.7, 4.998, 13.802], [0.256, 6.779, 8.763], [6.128, 2.299, 11.592], [3.259, 8.995, 12.932], [2.973, 2.084, 6.845], [9.737, 7.736, 9.586], [0.846, 8.879, 5.198], [0.982, 4.896, 11.91], [8.918, 4.305, 6.188], [6.24, 3.813, 14.134], [3.388, 0.468, 22.607], [10.008, 7.465, 21.144], [5.874, 2.216, 20.844], [8.868, 5.661, 18.385], [5.872, 5.715, 20.851], [4.556, 7.244, 19.023], [5.802, 3.487, 12.638], [7.316, 7.099, 18.45], [3.934, 10.165, 16.79], [1.684, 5.474, 15.028], [0.623, 9.214, 20.851], [3.18, 7.959, 15.433], [0.62, 5.716, 20.857], [0.589, 9.291, 18.209], [9.817, 7.673, 19.01], [2.095, 2.216, 22.236], [7.166, 9.67, 12.731], [8.636, 3.964, 22.612], [8.597, 2.221, 20.648], [7.024, 5.223, 14.174], [9.856, 0.42, 18.996], [3.35, 2.223, 20.652], [4.903, 2.104, 17.201], [10.008, 3.966, 21.14], [2.993, 1.986, 18.439], [1.987, 3.725, 18.825], [2.77, 5.463, 18.723], [8.789, 2.047, 18.465], [5.873, 9.215, 20.848], [2.043, 0.162, 18.66], [9.173, 9.24, 17.0], [3.348, 9.214, 20.655], [3.386, 3.965, 22.61], [8.594, 5.715, 20.655], [2.094, 5.714, 22.24], [3.738, 9.083, 18.505], [5.949, 9.202, 17.926], [7.888, 9.04, 18.566], [2.094, 9.214, 22.239], [2.86, 9.858, 15.111], [8.636, 0.468, 22.602], [8.635, 7.465, 22.614], [7.343, 9.214, 22.236], [5.675, 6.606, 15.99], [10.011, 0.466, 21.135], [6.195, 3.964, 22.661], [3.345, 5.715, 20.654], [7.345, 2.216, 22.232], [3.385, 7.465, 22.608], [4.761, 0.466, 21.137], [6.198, 0.467, 22.661], [0.945, 3.964, 22.667], [5.719, 5.828, 17.899], [7.343, 5.714, 22.238], [10.316, 7.607, 14.773], [3.518, 6.122, 15.108], [0.948, 0.466, 22.662], [0.945, 7.468, 22.671], [6.195, 7.466, 22.664], [9.646, 3.866, 19.009], [4.557, 0.524, 19.066], [2.502, 2.456, 16.521], [4.757, 3.965, 21.136], [8.597, 9.212, 20.653], [4.578, 4.397, 19.007], [3.858, 1.057, 14.503], [0.623, 2.217, 20.848], [4.758, 7.463, 21.138], [9.823, 5.674, 16.668], [9.978, 9.434, 15.115], [7.23, 0.749, 18.527], [2.056, 7.884, 18.355], [0.002, 5.886, 15.086], [3.996, 2.346, 15.636], [1.129, 10.081, 13.784], [6.428, 6.846, 14.424], [6.539, 0.457, 15.898], [1.098, 9.792, 16.285], [0.878, 8.902, 11.431], [6.229, 0.86, 12.287], [5.703, 0.458, 17.484], [7.27, 4.582, 17.885], [8.845, 1.779, 16.499], [4.783, 3.861, 14.986]]}, "run_times": ["melt and quench of 2 cells with the learned potential PET-MAD, 64 runs (156 atoms): 2,518 to 5,607 s each on 4 vCPUs (AMD EPYC, Intel Xeon).", "r²SCAN relaxation, 128 runs (156 atoms): 89 to 1,239 s each on 16 vCPUs (AMD EPYC, Intel Xeon).", "HSE06 single point, 3 runs (156 atoms): 444 to 1,556 s each on 16 vCPUs (AMD EPYC, Intel Xeon)."]}